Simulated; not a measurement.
{"formula": "BaIn11", "space_group": "I4_1/amd", "property": "relaxed structure and formation energy", "method": {"name": "r²SCAN", "program": "dft", "known_error": "On alloys and other crystals with few anions or none in our tests, it missed measured formation enthalpies by 0.05 eV per atom and volumes by 1.5% on average. Its competing phases and elements may have used any of our builds. Put on one zero, their energies agreed within 0.13 meV per atom in nine of ten, but about one magnetic run in fifty ended in another state."}, "notes": ["A learned potential took the relaxation's first steps, and DFT finished it. No distortion of lower symmetry was looked for, except any that an order of spins or orbitals brings, so the crystal may be unstable against one.", "The hull is built from a list of measured and predicted phases of these elements, in the same method. Most of those were relaxed by a learned potential and then loosely by DFT, which in a few left the potential's cell as it was.", "The states at the Fermi level are averaged over about 0.1 eV.", "A label such as In1 counts that element's sites, in the structure's order.", "The formation energy is relative to bcc Ba and tetragonal In.", "Our list of phases has no other structure of this formula, so none was compared."], "values": {"formation_energy_eV_per_atom": -0.162, "energy_above_hull_meV_per_atom": 63, "cohesive_energy_eV_per_atom": 2.53, "band_gap_eV": 0.0, "states_at_fermi_level_per_eV_per_atom": 0.44, "unenhanced_sommerfeld_coefficient_mJ_per_K2_per_mol_of_atoms": 1.03, "density_g_per_cm3": 6.78, "volume_Å3_per_atom": 28.59, "magnetic_order": "none", "dimensions_of_bonding": 3, "is_polar": false, "nearest_neighbours_Å": {"In–In": 3.0, "Ba–In": 3.9}, "neighbours": {"Ba": "16 In (8 at 3.90 and 8 at 3.95 Å)", "In1": "12 In (4 at 3.26 and 8 at 3.50 Å)", "In2": "10 In (4 at 3.03, 2 at 3.26 and 4 at 3.51 Å)", "In3": "9 In at 3.00 to 3.52 Å and 2 Ba at 3.90 and 3.95 Å"}, "lowest_mixture_of_other_formulas": [{"formula": "In", "space_group": "Cmce", "share_of_atoms": 0.583, "formation_energy_eV_per_atom": -0.019, "lies_below_the_elements_reference": true, "structure_is_by_analogy": true}, {"formula": "BaIn4", "space_group": "I4/mmm", "share_of_atoms": 0.417, "formation_energy_eV_per_atom": -0.513, "structure_is_from": "the Materials Project"}], "energy_above_that_mixture_meV_per_atom": 63}, "structure": {"origin_choice": 2, "cell": {"a": 12.22, "c": 9.19}, "sites": [["Ba", "4a", 0, 0.75, 0.125], ["In", "4b", 0, 0.25, 0.375], ["In", "8d", 0, 0, 0.5], ["In", "32i", 0.1228, 0.048, 0.1606]], "relaxed_in": "r²SCAN", "before_relaxation": {"source": "a guess, made by putting other elements into a known structure and scaling its cell", "space_group": "I4_1/amd", "origin_choice": 2, "cell": {"a": 12.893, "c": 8.302}, "sites": [["Ba", "4a", 0, 0.75, 0.125], ["In", "4b", 0, 0.25, 0.375], ["In", "8d", 0, 0, 0.5], ["In", "32i", 0.1242, 0.0433, 0.1833]]}}, "notes_on_the_results": {"notes": ["No moments survive from a start with parallel spins."]}, "run_times": {"relaxation_and_ground_state": ["The learned potential PET-MAD, first guess at the structure, which DFT may not use (24 atoms): 18 s on 4 vCPUs (AMD EPYC).", "r²SCAN single point, 2 runs (24 atoms): 31 s (45 k-points, light settings) and 40 s (3×3×3 k-mesh, spin-polarised) on 4 vCPUs (Intel Xeon).", "r²SCAN single point, 2 runs (24 atoms): 9 s (160 k-points) and 13 s (45 k-points, spin-polarised, light settings) on 16 vCPUs.", "r²SCAN relaxation (24 atoms, 81 k-points, 10 steps): 42 s on 16 vCPUs (Intel Xeon).", "r²SCAN single point with band energies (24 atoms, 96 k-points, bands at 60 k-points): 62 s on 16 vCPUs (Intel Xeon).", "Together these used 40 vCPU-minutes."]}}